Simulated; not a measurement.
{"formula": "ZrTiCuGa", "space_group": "F-43m", "property": "magnetic ground state among collinear orders", "method": {"name": "r²SCAN", "program": "dft", "known_error": "On metals with no moment on V to Ni or in an f shell in our tests, it told rightly whether a magnet has a net moment or is an antiferromagnet in 4 of 7, gave moments to 7 of 18 that have no magnetic order, and made weak magnets' moments several times too large. Its competing phases and elements may have used any of our builds. Put on one zero, their energies agreed within 0.13 meV per atom in nine of ten, but about one magnetic run in fifty ended in another state."}, "notes": ["The moments are spins alone, and a site's is that within a sphere whose radius is about 0.4 of its atom's shortest bond."], "caution": "Some of these results are doubtful; see the notes after them.", "structure": {"cell": {"a": 6.429}, "sites": [["Zr", "4a", 0, 0, 0], ["Ti", "4b", 0.5, 0.5, 0.5], ["Cu", "4c", 0.25, 0.25, 0.25], ["Ga", "4d", 0.75, 0.75, 0.75]], "relaxed_in": "r²SCAN", "starting_structure": "a calculated one from the Alexandria database"}, "values": {"magnetic_order": "antiferromagnetic", "kind_of_order_is_decided_in_this_method": true, "net_moment_μB_per_formula_unit": 0.0, "site_moments_μB": {"Ti": [0.83, -0.83]}, "list_of_orders": [{"order": "the ground state's order (spins opposed in 2/3 of the Ti–Ti pairs at 4.53 Å and 1/3 at 6.41 Å)", "energy_meV_per_magnetic_atom": -21}, {"order": "spins opposed in 2/3 of the Ti–Ti pairs at 4.53 Å and none at 6.41 Å (0.6 μB on Ti)", "energy_meV_per_magnetic_atom": -8.3}, {"order": "spins opposed in half of the Ti–Ti pairs at 4.53 Å and all at 6.41 Å", "energy_meV_per_magnetic_atom": -4.2}, {"order": "no moments", "energy_meV_per_magnetic_atom": 0}]}, "ground_state": {"method": "r²SCAN", "program": "dft", "energy_above_hull_meV_per_atom": 104}, "notes_on_the_results": {"notes": ["By their coarse meshes of k-points, the list's energies can be several meV off.", "Spins are opposed in 2/3 of the Ti–Ti pairs at 4.55 Å and in 1/3 at 6.43 Å. Only some starts reach its moments, and DFT often gives such a metal moments that the real one lacks, so this one's may not be real.", "This is the lowest state found from seven collinear starts. The list's distances and energies, per Ti, are from rougher runs with fewer k-points, on the structure relaxed from parallel spins. With the two compared states relaxed and with the full k-points, this state lies 25 meV per Ti below the state without moments.", "In its magnetic order, a distortion strains the crystal by up to 1.0%, which is averaged out in the structure that is given."]}}